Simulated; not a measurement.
{"material": "amorphous SiO₂/largely crystalline HfO₂ with an oxide layer of 75% Ag and 25% Sr", "family": "dipole layers between amorphous silica and largely crystalline hafnia", "design": {"dopant": "Ag", "codopant": "Sr", "share": 25}, "added_cations_1e14_per_cm2": {"Ag": 5.44, "Sr": 1.81}, "method": "Learned potentials made this structure. NEP89 quenched the two films, and PET-MAD relaxed them, and then, with every mass set to 25 u, melted the middle of the stack at 5000 K, held it at 3200 K for 4.5 ps, cooled it to 1400 K in 9 ps and then to 100 K, and relaxed it. r²SCAN at 500 eV (PAW, Γ point, dipole correction) then relaxed it for up to 12 steps, towards 0.12 eV/Å. Atoms tagged 0 stayed where the potentials put them, and those tagged 2 moved as one body. The undoped stacks' and crystalline oxides' values were calculated beforehand in the DFT code, with the same PAW files. A threshold shift is the vacuum step of a blank, which is the same stack with a layer of HfO₂, less this stack's.", "check_against_measurements": "This method missed its check: for six elements, differences between mean shifts were 0.32 V off, where 0.25 was allowed and predicting no change gives 0.44. That supports a large change's direction, and not its size. The other quantities are unchecked. No measured shift was compared for Ag. Measured with Sr alone, in other stacks: the most negative of five caps of unknown dose (Kirsch et al., Applied Physics Letters, 2008), whose shifts were 0.25 to 0.6 V in size (Sivasubramani et al., VLSI Symposium 2007).", "limits": "There is no silicon channel, gate metal or fixed charge, and the layer was put at the interface by hand. The potentials have no explicit long-range electrostatics. PET-MAD's energies favour large dipoles more than r²SCAN's do, so it probably exaggerates differences between layers. The slab's free faces can set its gap. The melt's height is fixed by an assumed volume for each oxide, which the added thickness mostly repeats.", "note": "This is one small glass. Its step scatters from glass to glass by 0.6 to 1.2 V, depending on the layer, so only the mean of many is a prediction. A state's shares are as the DFT code divides it among the atoms, and another division would give other shares.", "zero_of_the_shifts": "The blank only adds HfO₂ to HfO₂, which should shift nothing, yet its vacuum step lies 0.26 ± 0.05 V from that of the stack with no layer, for an unknown cause. So the zero of these shifts is unsure by about that much, and those from the blank were mostly more negative than the measured ones.", "threshold_shift_of_all_cells_V": {"mean": -1.051, "standard_error": 0.075, "cells": 123, "mean_from_the_stack_with_no_layer": -0.787}, "r2SCAN": {"vacuum_step_hafnia_less_silica_eV": -0.654, "slab_gap_eV": 1.97, "highest_filled_state_shares": {"O": 0.41, "Si": 0.03, "Hf": 0.0, "Ag": 0.54, "Sr": 0.01}, "lowest_empty_state_shares": {"O": 0.41, "Si": 0.02, "Hf": 0.05, "Ag": 0.49, "Sr": 0.03}, "threshold_shift_V": -1.2, "largest_force_left_eV_per_angstrom": 0.115, "dopants": {"Ag": {"effective_coordination_number": 3.08, "oxygen_bond_angstrom": 2.266, "share_of_its_oxygens_on_Si": 0.71, "share_of_its_oxygens_on_Hf": 0.36}, "Sr": {"effective_coordination_number": 5.23, "oxygen_bond_angstrom": 2.554, "share_of_its_oxygens_on_Si": 0.7, "share_of_its_oxygens_on_Hf": 0.4}}, "Si_O_Si_bridges": 44, "oxygens_on_one_Si": 8, "O_O_bonds": 0}, "structure_from_the_learned_potentials": {"cell_angstrom": [10.5, 10.5, 29.0], "elements": "O O O O O O O O O O Si O O Si O Si O Si Si Si O O Si O Si Si O O O O O O O O O Si Si Si Si O O O O Si Si Si Si O O O O O O Si O Si Si Si O Si Si O O O Si O O O O O O O Hf O O Hf O O O Hf Hf O Hf O Hf Hf Hf Hf O Hf O O Hf O O O Hf Hf Hf O O O O O O O O O O O O Hf Hf O Hf Hf O O O Hf O O Hf O O O O O Hf O O O O O O Hf O O Hf O O O O Hf Ag O O Ag Sr O Ag Ag Ag O O Sr Ag", "tags": "0000001010011001100101110011100000010111111100110101001010111010101111111112112222111122112121221122222111122212112212111111212121221221221122221111111111111", "positions_angstrom": [[5.554, 1.892, 6.4], [6.562, 4.452, 5.892], [10.26, 9.547, 7.837], [0.335, 1.472, 8.956], [4.855, 10.169, 7.764], [3.696, 0.195, 5.424], [10.283, 6.756, 10.599], [0.95, 10.071, 5.51], [1.38, 9.232, 13.012], [6.982, 8.707, 7.865], [5.445, 3.518, 6.694], [3.704, 7.496, 14.092], [4.523, 0.804, 11.716], [2.313, 3.588, 6.328], [0.058, 5.784, 8.103], [3.603, 7.039, 9.824], [2.57, 5.193, 12.688], [0.138, 5.9, 6.488], [1.889, 1.726, 8.56], [4.452, 7.706, 12.705], [4.656, 7.613, 8.67], [2.076, 7.081, 9.246], [6.488, 3.927, 16.066], [8.075, 3.826, 9.798], [2.177, 0.62, 5.884], [10.296, 10.442, 9.166], [7.054, 4.221, 12.173], [1.81, 1.083, 11.954], [8.798, 2.201, 11.696], [8.821, 9.131, 5.807], [3.919, 3.954, 6.236], [5.776, 3.847, 8.284], [0.394, 7.495, 6.139], [2.238, 0.575, 7.492], [6.264, 9.827, 5.624], [5.657, 10.151, 11.599], [7.304, 8.705, 6.252], [3.179, 1.594, 11.25], [0.817, 6.068, 9.523], [9.59, 4.652, 11.946], [8.816, 0.164, 9.853], [6.334, 5.723, 10.202], [3.696, 7.862, 11.241], [2.772, 4.645, 11.2], [7.601, 5.665, 6.334], [6.919, 4.729, 9.088], [8.609, 0.62, 11.394], [5.421, 9.026, 12.725], [7.612, 5.646, 7.956], [3.818, 5.485, 10.264], [9.173, 5.46, 5.888], [9.796, 10.446, 12.255], [2.057, 3.175, 7.875], [10.387, 9.056, 6.295], [0.788, 9.778, 10.287], [5.102, 0.3, 6.28], [6.645, 5.783, 11.785], [5.566, 8.991, 8.63], [1.397, 4.72, 10.275], [0.918, 10.189, 11.877], [8.405, 3.702, 11.374], [7.103, 7.134, 5.797], [5.415, 6.357, 12.609], [1.957, 2.213, 5.461], [9.543, 6.324, 11.987], [1.336, 4.87, 5.978], [5.798, 9.525, 10.128], [7.957, 6.721, 11.933], [3.399, 3.166, 11.471], [10.044, 6.868, 13.395], [2.995, 1.431, 9.671], [7.114, 0.317, 11.947], [4.884, 3.062, 18.162], [8.77, 0.794, 14.76], [8.059, 7.297, 19.825], [1.328, 7.276, 22.044], [6.472, 1.638, 17.896], [3.084, 1.804, 17.864], [8.328, 5.91, 23.52], [10.078, 4.611, 23.149], [4.831, 2.027, 22.047], [4.831, 5.907, 23.516], [9.878, 3.833, 19.732], [8.414, 4.843, 19.22], [1.639, 3.207, 17.703], [8.206, 8.451, 18.157], [6.576, 9.859, 23.146], [6.581, 4.614, 23.147], [4.764, 1.797, 19.881], [6.433, 0.422, 19.489], [6.577, 8.387, 21.754], [1.312, 1.853, 19.941], [1.327, 2.025, 22.048], [1.604, 7.134, 19.897], [1.327, 8.716, 23.569], [8.326, 0.658, 23.523], [4.785, 8.359, 18.314], [9.952, 0.725, 19.327], [10.076, 9.861, 23.147], [3.079, 3.136, 21.762], [10.078, 3.137, 21.761], [8.325, 8.716, 23.566], [4.832, 3.467, 23.573], [4.739, 9.784, 19.756], [8.298, 9.941, 19.632], [4.776, 7.069, 19.875], [1.241, 4.561, 19.193], [4.825, 0.658, 23.519], [10.078, 8.386, 21.757], [3.078, 8.388, 21.757], [3.293, 4.397, 17.698], [8.328, 7.275, 22.041], [3.141, 5.657, 19.382], [10.178, 7.806, 17.433], [4.827, 7.275, 22.042], [3.079, 4.611, 23.149], [10.222, 2.59, 18.141], [1.329, 5.906, 23.517], [6.428, 9.64, 17.867], [6.651, 5.747, 19.332], [6.475, 7.155, 17.848], [1.054, 3.947, 15.924], [1.483, 8.211, 18.3], [3.17, 7.018, 17.808], [8.329, 3.468, 23.573], [8.56, 2.113, 20.005], [10.076, 5.858, 21.561], [7.899, 8.998, 15.982], [8.328, 2.024, 22.048], [1.06, 9.9, 19.31], [1.328, 3.465, 23.576], [3.071, 0.609, 21.562], [4.896, 4.537, 19.636], [3.078, 5.86, 21.562], [10.074, 0.609, 21.563], [2.97, 0.471, 19.411], [4.828, 8.715, 23.57], [6.575, 0.609, 21.562], [7.719, 0.573, 16.413], [5.022, 3.168, 16.008], [1.325, 0.656, 23.521], [6.58, 5.859, 21.559], [6.581, 3.138, 21.759], [3.077, 9.862, 23.147], [7.028, 2.163, 13.728], [7.628, 2.803, 15.817], [6.414, 5.166, 15.045], [0.766, 4.293, 13.702], [9.807, 9.164, 14.474], [3.084, 9.51, 17.89], [7.142, 7.117, 15.361], [1.605, 7.129, 13.889], [0.142, 5.926, 16.38], [6.417, 4.425, 17.639], [9.285, 0.121, 17.482], [3.897, 5.164, 14.925], [10.017, 2.469, 15.331]]}, "structure_after_r2SCAN": {"cell_angstrom": [10.5, 10.5, 29.0], "elements": "O O O O O O O O O O Si O O Si O Si O Si Si Si O O Si O Si Si O O O O O O O O O Si Si Si Si O O O O Si Si Si Si O O O O O O Si O Si Si Si O Si Si O O O Si O O O O O O O Hf O O Hf O O O Hf Hf O Hf O Hf Hf Hf Hf O Hf O O Hf O O O Hf Hf Hf O O O O O O O O O O O O Hf Hf O Hf Hf O O O Hf O O Hf O O O O O Hf O O O O O O Hf O O Hf O O O O Hf Ag O O Ag Sr O Ag Ag Ag O O Sr Ag", "tags": "0000001010011001100101110011100000010111111100110101001010111010101111111112112222111122112121221122222111122212112212111111212121221221221122221111111111111", "positions_angstrom": [[5.554, 1.892, 6.4], [6.562, 4.452, 5.892], [10.26, 9.547, 7.837], [0.335, 1.472, 8.956], [4.855, 10.169, 7.764], [3.696, 0.195, 5.424], [10.282, 6.788, 10.58], [0.95, 10.071, 5.51], [1.38, 9.247, 13.002], [6.982, 8.707, 7.865], [5.445, 3.518, 6.694], [3.703, 7.533, 14.079], [4.517, 0.82, 11.702], [2.313, 3.588, 6.328], [0.058, 5.784, 8.103], [3.597, 7.048, 9.818], [2.568, 5.234, 12.672], [0.138, 5.9, 6.488], [1.889, 1.726, 8.56], [4.451, 7.728, 12.69], [4.656, 7.613, 8.67], [2.073, 7.094, 9.23], [6.449, 3.97, 15.975], [8.073, 3.826, 9.787], [2.177, 0.62, 5.884], [10.296, 10.442, 9.166], [7.064, 4.244, 12.158], [1.801, 1.099, 11.941], [8.82, 2.224, 11.673], [8.821, 9.131, 5.807], [3.919, 3.954, 6.236], [5.776, 3.847, 8.284], [0.394, 7.495, 6.139], [2.238, 0.575, 7.492], [6.264, 9.827, 5.624], [5.656, 10.172, 11.584], [7.304, 8.705, 6.252], [3.171, 1.61, 11.246], [0.815, 6.086, 9.519], [9.586, 4.697, 11.921], [8.816, 0.17, 9.845], [6.321, 5.72, 10.189], [3.687, 7.878, 11.231], [2.766, 4.667, 11.194], [7.601, 5.665, 6.334], [6.919, 4.729, 9.088], [8.613, 0.642, 11.386], [5.422, 9.051, 12.713], [7.612, 5.646, 7.956], [3.812, 5.494, 10.247], [9.173, 5.46, 5.888], [9.795, 10.46, 12.245], [2.057, 3.175, 7.875], [10.387, 9.056, 6.295], [0.791, 9.78, 10.282], [5.102, 0.3, 6.28], [6.642, 5.803, 11.77], [5.566, 8.991, 8.63], [1.39, 4.74, 10.272], [0.912, 10.204, 11.87], [8.416, 3.725, 11.362], [7.103, 7.134, 5.797], [5.411, 6.391, 12.572], [1.957, 2.213, 5.461], [9.53, 6.37, 11.964], [1.336, 4.87, 5.978], [5.796, 9.534, 10.12], [7.946, 6.751, 11.885], [3.379, 3.183, 11.466], [10.025, 6.924, 13.368], [2.996, 1.438, 9.666], [7.107, 0.353, 11.91], [4.808, 3.128, 18.059], [8.651, 0.828, 14.637], [7.96, 7.383, 19.698], [1.242, 7.353, 21.918], [6.4, 1.716, 17.793], [3.026, 1.861, 17.752], [8.242, 5.988, 23.394], [9.992, 4.688, 23.022], [4.744, 2.104, 21.921], [4.744, 5.985, 23.39], [9.783, 3.934, 19.62], [8.333, 4.945, 19.091], [1.566, 3.254, 17.638], [8.126, 8.524, 18.033], [6.49, 9.937, 23.02], [6.495, 4.692, 23.021], [4.688, 1.868, 19.765], [6.356, 0.497, 19.372], [6.491, 8.465, 21.628], [1.247, 1.932, 19.797], [1.241, 2.103, 21.922], [1.518, 7.232, 19.755], [1.241, 8.793, 23.443], [8.24, 0.735, 23.397], [4.71, 8.434, 18.189], [9.867, 0.81, 19.189], [9.99, 9.939, 23.021], [2.993, 3.214, 21.636], [9.992, 3.215, 21.634], [8.239, 8.794, 23.44], [4.746, 3.545, 23.447], [4.665, 9.851, 19.635], [8.227, 10.03, 19.499], [4.692, 7.145, 19.745], [1.174, 4.633, 19.112], [4.739, 0.735, 23.393], [9.992, 8.464, 21.631], [2.992, 8.466, 21.631], [3.216, 4.462, 17.577], [8.242, 7.353, 21.915], [3.049, 5.73, 19.257], [10.105, 7.904, 17.275], [4.741, 7.353, 21.916], [2.993, 4.688, 23.023], [10.133, 2.69, 18.029], [1.243, 5.984, 23.391], [6.355, 9.722, 17.748], [6.556, 5.828, 19.205], [6.391, 7.23, 17.714], [0.98, 3.987, 15.865], [1.409, 8.291, 18.153], [3.086, 7.086, 17.671], [8.243, 3.546, 23.447], [8.485, 2.202, 19.887], [9.989, 5.936, 21.435], [7.809, 9.038, 15.879], [8.242, 2.102, 21.922], [0.974, 9.984, 19.152], [1.241, 3.542, 23.45], [2.984, 0.687, 21.436], [4.803, 4.608, 19.527], [2.992, 5.938, 21.436], [9.988, 0.686, 21.437], [2.89, 0.532, 19.286], [4.742, 8.793, 23.444], [6.489, 0.687, 21.436], [7.609, 0.627, 16.301], [4.991, 3.196, 15.909], [1.239, 0.734, 23.395], [6.494, 5.937, 21.433], [6.495, 3.215, 21.633], [2.99, 9.94, 23.021], [6.938, 2.218, 13.66], [7.601, 2.859, 15.749], [6.365, 5.2, 14.948], [0.731, 4.331, 13.636], [9.81, 9.215, 14.518], [3.014, 9.588, 17.769], [7.095, 7.146, 15.234], [1.599, 7.163, 13.855], [0.083, 5.963, 16.321], [6.334, 4.5, 17.534], [9.208, 0.208, 17.338], [3.811, 5.213, 14.978], [9.927, 2.509, 15.228]]}, "run_times": ["melt and quench of 2 cells with the learned potential PET-MAD, 64 runs (157 atoms): 2,708 to 5,599 s each on 4 vCPUs (AMD EPYC, Intel Xeon).", "r²SCAN relaxation, 125 runs (157 atoms): 108 to 845 s each on 16 vCPUs (AMD EPYC, Intel Xeon).", "HSE06 single point, 4 runs (157 atoms): 424 to 968 s each on 16 vCPUs (AMD EPYC, Intel Xeon)."]}